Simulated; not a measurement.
{"formula": "La5Ga2Bi2", "space_group": "Cmce", "property": "orbital make-up of the electronic states", "method": {"name": "r²SCAN+rVV10, with Löwdin's projections of the states", "program": "our DFT code", "known_error": "In our tests on 61 crystals, our DFT code and VASP agreed within 0.05 eV on a centre and 1 point on a share nine times in ten, but another choice of orbitals often changes a share by 10 to 60% of itself, and typically moves a centre by 0.1 eV, or by 0.3 for an early metal's d and 0.7 for a metal's p."}, "notes": ["Our DFT code projects the states on free atoms' orbitals, made orthogonal by Löwdin's method, and our own script averages over energy, so counts and shares are approximate.", "A shell's centre is the mean energy of the middle 80% of its filled states, over all its element's atoms, and its marks are the means around their 10% and 90% points. Its count includes its share of the bonds, so a formally empty shell has one too.", "Energies are from the Fermi level, and states are counted down to −12 eV, or −17 for La 5d, Ga 4s, Ga 4p, Bi 6s and Bi 6p. A shell may have gaps between its marks, so its centre is a mean and needn't be a level. Weight in a distant band can pull a mark far out, and the centre too.", "Densities of states are of both spins, and are converged to about 5%, except beside narrow peaks and in dips. Those at the Fermi level are averaged over about 0.1 eV, so beside a steep edge they take in its tail.", "The rest of the states lies in shells that aren't named, such as most elements' outer s, or in no orbital, as between the atoms. Most metals' empty p shells aren't projected on, so their neighbours' counts and shares take in part of that weight.", "The d shell of La is wide enough to take in part of the neighbours' states, so its weight in the filled states and at the Fermi level can be too high.", "The f shell of La is empty in the free atom, so its count is mixed in from other states, and its weight in the filled states and at the Fermi level depends much on the projection.", "These states are calculated without spin–orbit coupling, which would split Bi 6p.", "The remaining notes are on the crystal's structure and ground state.", "r²SCAN+rVV10 can give a metal moments that are too large, or that the real one lacks, and can choose the wrong order."], "structure": {"cell": {"a": 16.253, "b": 8.455, "c": 8.452}, "sites": [["La", "4a", 0, 0, 0], ["La", "16g", 0.1302, 0.1736, 0.3291], ["Ga", "8f", 0, 0.1176, 0.6167], ["Bi", "8d", 0.2065, 0, 0]], "relaxed_in": "r²SCAN+rVV10", "starting_structure": "a calculated one from the Alexandria database"}, "values": {"filled_shells": {"La 5d": {"electrons_per_atom": 2.0, "centre_eV": -1.71, "lower_mark_eV": null, "upper_mark_eV": -0.3}, "La 4f": {"electrons_per_atom": 0.1, "centre_eV": -1.2, "lower_mark_eV": -3.4, "upper_mark_eV": -0.3}, "Ga 4s": {"electrons_per_atom": 1.2, "centre_eV": -5.63, "lower_mark_eV": -6.5, "upper_mark_eV": -4.1}, "Ga 4p": {"electrons_per_atom": 2.3, "centre_eV": -1.05, "lower_mark_eV": -3.1, "upper_mark_eV": -0.4}, "Bi 6s": {"electrons_per_atom": 1.6, "centre_eV": -10.73, "lower_mark_eV": -10.9, "upper_mark_eV": -10.5}, "Bi 6p": {"electrons_per_atom": 3.7, "centre_eV": -2.29, "lower_mark_eV": -3.2, "upper_mark_eV": -1.1}}, "states_at_the_fermi_level_per_eV_per_atom": 0.54, "mean_states_per_eV_per_atom_in_ranges_from_the_fermi_level": {"−1.5 to 0 eV": 0.79, "−0.3 to 0 eV": 0.49, "0 to 0.3 eV": 0.78, "0 to 1.5 eV": 0.96}, "shares_at_the_fermi_level_percent": {"La 5d": 77, "Ga 4p": 11, "La 4f": 5, "Bi 6p": 2, "the rest": 4}, "states_at_the_fermi_level_per_eV_per_atom_of_its_element": {"La 5d": 0.75, "La 4f": 0.05, "Ga 4s": 0.008, "Ga 4p": 0.26, "Bi 6s": 0.007, "Bi 6p": 0.051}}, "ground_state": {"method": "r²SCAN+rVV10", "program": "our DFT code", "energy_above_hull_meV_per_atom": 15, "magnetic_order": "ferromagnetic"}, "notes_on_the_results": {"notes": ["Part of La 5d lies far down, among the s bands, which pull its lower mark down to −5.6 eV, so that isn't given as a value.", "Within 1.5 eV of the Fermi level the density of states, per eV and atom and averaged over about 0.1 eV, is highest (1.83) at the upper end of that range. Within 1.5 eV of the Fermi level it is lowest (0.41) at −0.25 eV."]}, "run_times": {"this_property": ["Our DFT code, r²SCAN+rVV10 single point with density of states (18 atoms, 5×5×5 k-mesh, 648-point k-mesh for the density of states, spin-polarised): 3.1 min on 16 vCPUs (AMD EPYC)."]}}